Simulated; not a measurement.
{"formula": "CoPtGe4", "space_group": "R-3m", "property": "electric field gradients and quadrupole couplings", "method": {"name": "r²SCAN", "program": "dft", "known_error": "These runs use's own PAW data, which differ from the ground state's."}, "notes": ["The gradients are for atoms at rest. Vzz is the tensor's principal value of largest size. A coupling is the size of eQVzz/h, for the isotope's tabulated quadrupole moment Q (Stone, IAEA, INDC(NDS)-0833, 2021). A site's number counts its element's sites in the structure's order.", "Spin–orbit coupling is left out, which can move the gradients at and beside Pt. In our tests it moved some heavy elements' by next to nothing, and Bi's in Bi₂Se₃ by over half.", "We haven't compared a gradient at Pt with measurement, so the known error doesn't cover it.", "The remaining notes are on the crystal's structure and ground state.", "r²SCAN puts the magnetic metals Cr, Fe and Co too low in energy beside many of their compounds, so one that has been made can seem unstable, most of all where that element is among its competing phases."], "caution": "Some of these results are doubtful; see the notes after them.", "structure": {"cell": {"a": 4.062, "c": 20.569}, "sites": [["Co", "3a", 0, 0, 0], ["Pt", "3b", 0, 0, 0.5], ["Ge", "6c", 0, 0, 0.1163], ["Ge", "6c", 0, 0, 0.37]], "relaxed_in": "r²SCAN", "starting_structure": "a guess, made by putting other elements into a known structure and scaling its cell"}, "values": {"sites": {"Co": {"Vzz_1e21_V_per_m2": -0.8, "asymmetry": 0.0, "isotope": "59Co", "quadrupole_coupling_size_MHz": 8.12, "highest_NQR_line_MHz": 1.74}, "Pt": {"Vzz_1e21_V_per_m2": 5.94, "asymmetry": 0.0, "Vzz_axis": "along c (towards a neighbouring Ge)"}, "Ge1": {"Vzz_1e21_V_per_m2": -5.7, "asymmetry": 0.0, "isotope": "73Ge", "quadrupole_coupling_size_MHz": 27.0, "highest_NQR_line_MHz": 4.51}, "Ge2": {"Vzz_1e21_V_per_m2": 7.97, "asymmetry": 0.0, "isotope": "73Ge", "quadrupole_coupling_size_MHz": 37.8, "highest_NQR_line_MHz": 6.3}}}, "ground_state": {"method": "r²SCAN", "program": "dft", "energy_above_hull_meV_per_atom": 57, "magnetic_order": "none"}, "notes_on_the_results": {"notes": ["By Löwdin's projections in the DFT code, Pt's d orbitals hold 8.91 electrons, and dxy + dx²−y² − (dxz + dyz)/2 − dz² is +0.02, with z along the axis of Vzz. These counts move charge from anions to cations, so they compare only between sites with like neighbours, and to about 0.03 electron. A positive imbalance makes Vzz more positive, but uneven p orbitals, which aren't counted, often outweigh it.", "The gradient at Pt is what is left of large parts that cancel.", "At Co, Ge1 and Ge2, a coarser mesh of k-points may change the gradient by up to a quarter, or by 0.04 × 10²¹ V/m² where it is small."]}, "run_times": {"this_property": ["r²SCAN single point with electric field gradients (6 atoms, 4,000 k-points): 78 s on 4 vCPUs (Intel Xeon).", "r²SCAN single point with electric field gradients on a coarser k-mesh as a check (6 atoms, 2,048 k-points): 67 s on 4 vCPUs (Intel Xeon).", "r²SCAN single point (6 atoms, 864 k-points): 15 s on 4 vCPUs (AMD EPYC).", "Together these used 11 vCPU-minutes."]}}